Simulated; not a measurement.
{"formula": "CoPdP2O7", "space_group": "C2", "property": "magnetic ground state among collinear orders", "method": {"name": "r²SCAN+U (U = 2.3 eV on Co)", "program": "dft", "known_error": "On oxides and halides with a U in our tests, it told rightly whether a magnet has a net moment or is an antiferromagnet in 158 of 184, missed measured ordered moments by 0.3 μB on average, and gave an order to 10 of 11 that really have none. Its competing phases and elements may have used any of our builds. Put on one zero, their energies agreed within 0.13 meV per atom in nine of ten, but about one magnetic run in fifty ended in another state."}, "notes": ["The moments are spins alone, and a site's is that within a sphere whose radius is about 0.4 of its atom's shortest bond.", "In our tests on oxides, the gap in r²SCAN with a U missed measured ones by 0.5 eV on average, and was about as often too wide as too narrow."], "caution": "Some of these results are doubtful; see the notes after them.", "values": {"magnetic_order": "antiferromagnetic", "kind_of_order_is_decided_in_this_method": true, "net_moment_μB_per_formula_unit": 0.0, "site_moments_μB": {"Co": [2.58, -2.58]}, "list_of_orders": [{"order": "the ground state's order (spins opposed in all of the Co–Co pairs at 4.57 Å and none at 5.46 Å)", "energy_meV_per_magnetic_atom": -5.0}, {"order": "spins opposed in none of the Co–Co pairs at 4.57 Å and all at 5.46 Å", "energy_meV_per_magnetic_atom": -4.9}, {"order": "spins opposed in none of the Co–Co pairs at 4.57 Å and half at 5.46 Å", "energy_meV_per_magnetic_atom": -2.6}, {"order": "spins opposed in all of the Co–Co pairs at 4.57 Å and half at 5.46 Å", "energy_meV_per_magnetic_atom": -2.5}, {"order": "parallel spins", "energy_meV_per_magnetic_atom": 0}]}, "structure": {"cell": {"a": 6.957, "b": 8.409, "c": 4.569, "beta": 107.74}, "sites": [["Co", "2a", 0, 0, 0], ["Pd", "2a", 0, 0.6241, 0], ["P", "4c", 0.1935, 0.3226, 0.414], ["O", "2b", 0, 0.3786, 0.5], ["O", "4c", 0.1352, 0.8154, 0.2771], ["O", "4c", 0.1673, 0.1636, 0.2647], ["O", "4c", 0.223, 0.4608, 0.2116]], "relaxed_in": "r²SCAN+U (U = 2.3 eV on Co)", "starting_structure": "a calculated one from the Open Quantum Materials Database"}, "ground_state": {"method": "r²SCAN+U", "program": "dft", "energy_above_hull_meV_per_atom": 60}, "notes_on_the_results": {"notes": ["By their coarse meshes of k-points, the list's energies can be several meV off.", "Spins are opposed in all of the Co–Co pairs at 4.57 Å and in none at 5.46 Å. The spins form alternating (001) layers, 4.4 Å apart.", "This is the lowest state found from seven collinear starts. The list's distances and energies, per Co, are from rougher runs with fewer k-points, on the structure relaxed from parallel spins. With the full k-points, and relaxed only where that promised a gain, this state lies 5.0 meV per Co below parallel spins. Relaxing this order promised next to no gain, so its structure is the one to which the parallel start relaxed. The list leaves out further states, from 0.0 up.", "The electrons with a U may settle in several states, and this is the lowest that a search found in this cell."]}}